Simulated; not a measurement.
{"formula": "SrCuF6", "space_group": "R-3m", "property": "magnetic ordering temperature, exchange couplings and magnons", "method": {"name": "r²SCAN linear response, with a classical Monte Carlo", "program": "The DFT code and UppASD 6.0.2", "known_error": "Our tests had too few crystals with such spins to give its error, but a weak ferromagnet's temperature can be over ten times too high."}, "notes": ["These values belong to the calculated collinear order, which may well not be the real one, and another order would have others.", "The spins are turned slightly, with all the electrons free to relax, and the energy is mapped on E = −Σ J e·e over pairs of unit vectors, so a positive J favours parallel spins.", "The response is on a k-mesh of 1,024 points, with 92 empty bands and a smearing of 0.1 eV.", "The Curie–Weiss temperature is much rougher than an ordering temperature, and can have the wrong sign where couplings compete.", "The remaining notes are on the crystal's structure and ground state.", "Without a U, r²SCAN can turn an insulating oxide or halide with moments into a metal.", "r²SCAN can give a metal moments that are too large, or that the real one lacks, and can choose the wrong order."], "caution": "Some of these results are doubtful; see the notes after them.", "structure": {"cell": {"a": 7.162, "c": 6.618}, "sites": [["Sr", "3a", 0, 0, 0], ["Cu", "3b", 0, 0, 0.5], ["F", "18h", 0.1162, 0.8838, 0.6682]], "relaxed_in": "r²SCAN", "starting_structure": "a calculated one from the Alexandria database"}, "values": {"curie_temperature_K": null}, "ground_state": {"method": "r²SCAN", "program": "dft", "energy_above_hull_meV_per_atom": 0, "magnetic_order": "ferromagnetic", "kind_of_order_is_decided_in_this_method": false}, "notes_on_the_results": {"notes": ["This response gave KCuF₃ over four times its measured temperature, so for a fluoride with spins on Cu none of the figures below is given as a value.", "An oxide or a halide without a gap is often a false metal, whose couplings can be far from the real crystal's.", "In this calculation it is a metal. Its spins are Cu 1.00 μB, with what they induce around them.", "The chief couplings in meV, each with the first atom's number of such neighbours: Cu–Cu +0.22 (6 at 4.69 Å), +11.8 (6 at 6.05 Å), −0.5 (6 at 7.16 Å).", "All of one atom's couplings add up to: Cu +67.1 meV. The model fades them out between 7 and 14 Å, and each sum is of the faded ones, though the chief couplings are given whole.", "In the model this order is stable against every small turn, so no spiral, canting or other order lies lower.", "In a classical Monte Carlo (UppASD) it orders at 191 K, against 259 K in mean field. Moments this small change their size as they turn, which the model leaves out, so the temperatures may be wrong by a factor of two or more. The Curie–Weiss temperature is +259 K.", "Magnons, by UppASD's linear spin-wave theory without anisotropy: their band is 287 meV wide, and the stiffness D of ħω = Dq² is 694 meV Å², the geometric mean of three principal values that run from 520 to 1200. That is an exchange stiffness A of 2.8 pJ/m. The higher magnons would be broadened by the electrons' spin flips. The model holds these small moments at a fixed size, so its magnons may be far off.", "The remaining notes are on the crystal's structure and ground state.", "The crystal's relaxation moved far from the starting structure.", "The crystal's relaxation began in space group R-3 with 8 atoms in the primitive cell, and ended within 0.03 Å of the higher symmetry of space group R-3m.", "The magnetic order is undecided, since the lowest states are too close to rank with confidence."]}, "run_times": {"this_property": ["r²SCAN single point (8 atoms, 168 k-points, spin-polarised, light settings): 15 s on 4 vCPUs (Intel Xeon).", "r²SCAN single point with exchange couplings (8 atoms, 1,024 k-points, spin-polarised): 34 min on 16 vCPUs (Intel Xeon).", "UppASD, classical Heisenberg Monte Carlo temperature scan with the model's ground state and spin waves (1 spin and 50 couplings per cell, supercells of some thousands of spins): 26 s on 16 vCPUs (AMD EPYC).", "Together these used 9.1 vCPU-hours."]}}